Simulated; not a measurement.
{"title": "Diffusion of H through IrSi, as an interstitial", "series": ["H in silicides, between the sites", "Light impurities in IrSi, between the sites"], "method": "Plane-wave PAW DFT in VASP 6.6.1, in a neutral periodic cell of the ideal crystal, of fixed size, with no spin–orbit coupling. The supercells have no spin, though PBEsol tested the guest's main structures for a moment. The learned potentials PET-OMat-S 1.0 and PET-MAD-S 1.6 proposed structures and shaped the optimiser's steps, and give none of the values. r²SCAN relaxed them with quicker settings: a coarse 2×2×2 k-mesh, a smearing of 0.2 eV, a cutoff of 400 eV, and softer PAW datasets, some with fewer semicore shells. Those also gave the guest's force constants, by central differences with the host held still. Its final energies are single points at 500 eV, with the recommended or harder datasets, on a 5×5×5 mesh in the coarse mesh's density (Harris's energy), extrapolated from a smearing of 0.1 eV to none. For those each structure was given any symmetry that it had within 0.1 Å, and stretched to those datasets' lattice, which was relaxed at 800 eV. r²SCAN+rVV10, PBEsol and RPBE gave single points at those structures on the coarse mesh, stretched to each one's own lattice (for r²SCAN+rVV10 only to first order, by the pressure), and take r²SCAN's correction for the mesh and its force constants. Each relaxed its own gases and elements.", "search": "Between them the potentials found 21 forms and tried 99 paths. r²SCAN's runs on those that could matter numbered 23 for single points, 2 for relaxations and 6 for searches for saddles. Each new saddle that converged was followed down to its ends. Twenty random cases were searched again, harder and from another seed but with the same potentials. They gave no path that was over 0.02 eV (1%) lower. The guest may push out a host atom that stays near, but the crystal has no other defect. In a real film, grain boundaries are often much faster than the lattice.", "definitions": "A migration barrier is the highest saddle of the lowest path found on which the guest can travel without end in those directions, over its lowest form. Directions are on the conventional cell's three axes. The diffusivity is a lone interstitial's, from harmonic transition-state theory for each hop found, summed over the crystal's network of them. It counts only the guest's own vibrations, and leaves out the host's, tunnelling, recrossing, expansion, melting and changes of phase. The theory fails where a barrier is under a few kT, and an error of 0.1 eV is 0.75 decades at 400 °C. The activation energy and D₀ are those of the tangent to ln D against 1/kT. The permeability is the interstitials' steady flux times a film's thickness, with 1 bar of each named gas on one side and no guest on the other. It assumes a dilute solution, surfaces in equilibrium with the gases, and that no compound of the guest forms, so under a reactive gas it's only a coefficient, to be scaled down to the guest's real activity. A relaxation volume is the defect's swelling of the crystal at a fixed shape: the rise in the cell's pressure times its volume, over the bulk modulus for an even scaling of the perfect crystal. A free crystal's can differ much where the crystal is anisotropic or its atoms shift under pressure, and a small one even in sign. The strain energy is roughly what the even swelling would release, and hasn't been taken off.", "known_errors": "The main method was set against measurements of hydrogen in compounds: 1 of its activation energies was off by 22% (0.10 eV too high). That had too few cases for a verdict. Any other quantity here is unchecked. In tests, a still finer mesh moved barriers by up to 0.04 eV (3%) in eight cases, harder datasets at 600 eV by up to 0.01 eV (1%) in six, and a self-consistent density by as much in five. The fine mesh's own correction can be 0.2 eV (about 10%), so the path that the coarse one chose may not be quite the lowest. The cell's size wasn't tested. Relaxation volumes come from the coarse mesh, and were up to 12% off for five interstitials, and probably about 20% for copper's vacancy, though one doubtful test gave 50%. A hop that seemed to lie well under the highest had only one single point, which can miss its top.", "host": {"name": "IrSi", "structure": "MnP type", "space_group": "Pnma (62)", "r²SCAN lattice constants, Å": [5.548, 3.262, 6.273], "r²SCAN bulk modulus, under a uniform stretch with no relaxation, GPa": 263, "supercell": "96 sites, about 12 Å or more from their images", "formation energy, eV per atom": {"r²SCAN": -0.74, "r²SCAN+rVV10": -0.74, "PBEsol": -0.74, "RPBE": -0.68}, "r²SCAN mean Bader charges, e": {"Ir": -1.24, "Si": 1.24}}, "traps": "In r²SCAN, the Ir vacancy binds this guest by 0.72 eV. In r²SCAN, the Si vacancy binds this guest by 1.18 eV. Such traps lower the effective diffusivity, but not the steady permeation by interstitials.", "values": {"migration barrier along [0 1 0], eV": {"static": {"r²SCAN": 0.39, "r²SCAN+rVV10": 0.41, "PBEsol": 0.44, "RPBE": 0.39}, "with zero-point energies": {"r²SCAN": 0.4, "r²SCAN+rVV10": 0.42, "PBEsol": 0.49, "RPBE": 0.41}}, "migration barrier in all three dimensions, eV": {"static": {"r²SCAN": 0.48, "r²SCAN+rVV10": 0.48, "PBEsol": 0.44, "RPBE": 0.4}, "with zero-point energies": {"r²SCAN": 0.5, "r²SCAN+rVV10": 0.5, "PBEsol": 0.49, "RPBE": 0.44}}, "agreement": "r²SCAN, r²SCAN+rVV10, PBEsol and RPBE put the lowest static barrier from 0.39 to 0.43 eV, a spread of 10% of r²SCAN's value.", "diffusivity in the fastest direction": {"direction, in r²SCAN at 400 °C": "along [0 1 0]", "log₁₀ D, with D in m²/s": {"100 °C": {"r²SCAN": -12.1, "r²SCAN+rVV10": -12.4, "PBEsol": -12.9, "RPBE": -12.1}, "400 °C": {"r²SCAN": -9.6, "r²SCAN+rVV10": -9.7, "PBEsol": -10.0, "RPBE": -9.6}, "800 °C": {"r²SCAN": -8.5, "r²SCAN+rVV10": -8.6, "PBEsol": -8.7, "RPBE": -8.4}}, "activation energy at 400 °C, eV": {"r²SCAN": 0.41, "r²SCAN+rVV10": 0.43, "PBEsol": 0.47, "RPBE": 0.41}, "log₁₀ D₀ at 400 °C, with D₀ in m²/s": {"r²SCAN": -6.5, "r²SCAN+rVV10": -6.5, "PBEsol": -6.5, "RPBE": -6.5}}, "diffusivity in the slowest direction": {"direction, in r²SCAN at 400 °C": "along [1 0 0]", "log₁₀ D, with D in m²/s": {"100 °C": {"r²SCAN": -13.2, "r²SCAN+rVV10": -13.2, "PBEsol": -13.1, "RPBE": -12.3}, "400 °C": {"r²SCAN": -10.2, "r²SCAN+rVV10": -10.2, "PBEsol": -10.1, "RPBE": -9.7}, "800 °C": {"r²SCAN": -8.8, "r²SCAN+rVV10": -8.8, "PBEsol": -8.8, "RPBE": -8.5}}, "activation energy at 400 °C, eV": {"r²SCAN": 0.49, "r²SCAN+rVV10": 0.5, "PBEsol": 0.48, "RPBE": 0.42}, "log₁₀ D₀ at 400 °C, with D₀ in m²/s": {"r²SCAN": -6.5, "r²SCAN+rVV10": -6.5, "PBEsol": -6.5, "RPBE": -6.5}}, "r²SCAN's diffusivity of deuterium over that of H": {"100 °C": 1.04, "400 °C": 0.84, "800 °C": 0.77}, "log₁₀ of the permeability in the fastest direction, in atoms m⁻¹ s⁻¹": {"under H₂": {"100 °C": {"r²SCAN": 5.5, "r²SCAN+rVV10": 5.6, "PBEsol": 7.3, "RPBE": 4.1}, "400 °C": {"r²SCAN": 11.6, "r²SCAN+rVV10": 11.7, "PBEsol": 12.6, "RPBE": 10.9}, "800 °C": {"r²SCAN": 14.5, "r²SCAN+rVV10": 14.5, "PBEsol": 15.1, "RPBE": 14.0}}}}, "the lowest form, in r²SCAN": {"note": "This is the lowest form only without vibrations. With zero-point energies one whose nearest atoms are 3 Ir and 2 Si lies 0.01 eV under it, and the values with vibrations count that one.", "form": "The guest lies 1.63 Å from the nearest site, which is one of Ir.", "guest's nearest atoms' distances, Å": {"Ir": [1.77, 1.77], "Si": [1.82, 2.06]}, "guest's Bader charge, e": -0.14, "guest's Bader volume, Å³": 3.0, "quanta of the guest's vibrations, meV": [62, 125, 142], "relaxation volume, Å³": 2.9, "strain energy of the fixed cell, eV": 0.01, "atoms around the guest (x y z from it, Å)": "Ir -0.02 -1.77 -0.03; Ir -0.02 1.77 -0.03; Si 1.03 0.00 -1.50; Si -1.87 0.00 0.87; Ir -0.03 0.00 2.52; Si 1.75 -1.66 1.65; Si 1.75 1.66 1.65; Si -1.02 1.65 -2.29; Si -1.02 -1.65 -2.29; Ir 2.74 1.64 -0.61; Ir 2.74 -1.64 -0.61; Ir -2.79 1.66 -0.59; Ir -2.79 -1.66 -0.59"}, "the highest saddle for travel along [0 1 0], in r²SCAN": {"on a hop in which": "the guest moves 2.17 Å", "form": "The guest lies 1.52 Å from the nearest site, which is one of Ir.", "guest's nearest atoms' distances, Å": {"Ir": [1.71, 1.72], "Si": [1.83]}, "guest's Bader charge, e": -0.22, "guest's Bader volume, Å³": 3.3, "quanta of the guest's vibrations across the path, meV": [90, 232], "relaxation volume, Å³": 4.0, "strain energy of the fixed cell, eV": 0.01, "atoms around the guest (x y z from it, Å)": "Ir -0.26 -1.17 1.22; Ir -0.24 0.93 -1.43; Si 1.61 0.80 0.34; Si -2.04 -0.97 -0.52; Ir -0.23 2.46 1.19; Si -1.21 0.68 2.55; Si 0.72 -0.88 -2.76; Ir -0.27 -2.64 -1.39; Si 1.54 -2.59 0.28; Si -2.03 2.39 -0.48; Ir 2.50 -0.94 1.73; Ir 2.52 0.79 -1.92"}, "the highest saddle for travel in all three dimensions, in r²SCAN": {"on a hop in which": "the guest moves 1.69 Å", "form": "The guest lies 1.54 Å from the nearest site, which is one of Ir.", "guest's nearest atoms' distances, Å": {"Ir": [1.61], "Si": [1.96, 2.08]}, "guest's Bader charge, e": -0.08, "guest's Bader volume, Å³": 2.9, "quanta of the guest's vibrations across the path, meV": [95, 244], "relaxation volume, Å³": 3.0, "strain energy of the fixed cell, eV": 0.01, "atoms around the guest (x y z from it, Å)": "Ir -0.88 -1.19 -0.62; Si 0.95 0.61 -1.61; Si 0.11 -1.15 1.73; Si -1.93 0.57 0.76; Ir 1.87 -1.09 -0.11; Ir -0.88 2.28 -0.65; Si 0.11 2.22 1.58; Ir 1.90 2.22 -0.11; Ir 1.87 0.58 2.47; Ir -0.90 0.61 3.01; Si 0.90 -2.74 -1.56; Ir -0.89 0.57 -3.20; Si -1.91 -2.77 0.84"}, "path": {"about": "These hops can be repeated without end, with any steps between forms that differ by under 0.35 Å, which are taken to have no barrier and aren't listed. Energies here are r²SCAN's with the quicker settings, which can be 0.1 eV or more off, over form A, which is the lowest. A form with no energy wasn't fully relaxed in DFT, and its shape may be a learned potential's.", "forms": {"A": {"energy, eV": 0.0, "form": "The guest lies 1.63 Å from the nearest site, which is one of Ir.", "guest's nearest atoms' distances, Å": {"Ir": [1.77, 1.77], "Si": [1.82, 2.06]}}, "B": {"energy, eV": 0.03, "form": "The guest lies 1.75 Å from the nearest site, which is one of Ir.", "guest's nearest atoms' distances, Å": {"Ir": [1.86, 1.86, 1.95], "Si": [2.11, 2.18]}}}, "hops": [{"from": "A", "to": "B", "top, eV": null, "note": "No saddle was shown to join these forms. The path is a learned potential's or a straight one, which DFT checked only by single points."}, {"from": "B", "to": "B", "in which": "the guest moves 2.17 Å", "top, eV": 0.38}, {"from": "B", "to": "A", "top, eV": null, "note": "No saddle was shown to join these forms. The path is a learned potential's or a straight one, which DFT checked only by single points."}]}, "run_times": ["a perfect crystal, relaxed in r²SCAN in VASP, 4 runs (1 to 8 atoms): 74 to 867 s each on 32 vCPUs (AMD EPYC, Intel Xeon).", "a perfect crystal, relaxed in PBEsol in VASP, 3 runs (1 to 8 atoms): 35 to 683 s each on 32 vCPUs (AMD EPYC).", "a perfect crystal, relaxed in RPBE in VASP, 3 runs (1 to 8 atoms): 33 to 605 s each on 32 vCPUs (AMD EPYC, Intel Xeon).", "a perfect crystal, relaxed in r²SCAN+rVV10 in VASP, 3 runs (1 to 8 atoms): 77 to 1,125 s each on 32 vCPUs (AMD EPYC).", "a reference gas, relaxed in r²SCAN in VASP, with its vibrations (2 atoms): 197 s on 16 vCPUs (AMD EPYC).", "a reference gas, relaxed in PBEsol in VASP, with its vibrations (2 atoms): 195 s on 16 vCPUs (AMD EPYC).", "a reference gas, relaxed in RPBE in VASP, with its vibrations (2 atoms): 90 s on 16 vCPUs (AMD EPYC).", "a reference gas, relaxed in r²SCAN+rVV10 in VASP, with its vibrations (2 atoms): 550 s on 16 vCPUs (AMD EPYC).", "single points in r²SCAN and r²SCAN+rVV10 in VASP, with Bader charges by critic2, and r²SCAN's levels on the fine mesh, 8 runs (96 to 97 atoms): 1,524 to 6,312 s each on 32 vCPUs (AMD EPYC, Intel Xeon).", "a PBEsol single point in VASP, on the coarse mesh, 8 runs (96 to 97 atoms): 319 to 540 s each on 16 vCPUs (AMD EPYC, Intel Xeon).", "a RPBE single point in VASP, on the coarse mesh, 8 runs (96 to 97 atoms): 414 to 589 s each on 16 vCPUs (AMD EPYC).", "a search for forms and paths with the learned potential PET-OMat-S 1.0, which only proposes structures (97 atoms): 640 s on 8 vCPUs (AMD EPYC).", "a search for forms and paths with the learned potential PET-MAD-S 1.6, which only proposes structures (97 atoms): 963 s on 8 vCPUs (AMD EPYC).", "the choice of the next runs, with any further paths from the learned potential PET-OMat-S 1.0, 8 runs: 2 to 66 s each on 4 vCPUs (AMD EPYC, Intel Xeon).", "a r²SCAN single point in VASP, to screen a proposed structure, 23 runs (97 atoms): 330 to 667 s each on 16 vCPUs (AMD EPYC, Intel Xeon).", "a r²SCAN relaxation in VASP, with the guest's force constants, 2 runs (97 atoms): 997 to 1,476 s each on 32 vCPUs (Intel Xeon).", "a r²SCAN search for a saddle in VASP, with the guest's force constants and a descent to its ends, 6 runs (97 atoms): 1,208 to 3,294 s each on 32 vCPUs (AMD EPYC, Intel Xeon).", "PBEsol single points in VASP, with and without spin, 2 runs (97 atoms): 1,157 to 1,295 s each on 16 vCPUs (AMD EPYC)."]}